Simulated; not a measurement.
{"formula": "BaCd2As2", "space_group": "P-3m1", "property": "point defect", "of": {"defect": "interstitial Cd"}, "method": {"name": "r²SCAN+rVV10 supercell at one k-point, searched from several starting structures in PBEsol, corrected for its size, and set against HSE06's band edges", "program": "VASP 6.6.1, with our DFT code for the band edges and the permittivity, and pydefect 0.10.1 for the correction"}, "notes": ["Charges from +2 to −2 were calculated, in a supercell of 50 atoms whose images lie 11.0 Å apart. There, at one mean-value k-point, away from Γ, VASP relaxed ten defect structures with PBEsol, and then, with r²SCAN+rVV10, the best at each charge that the defect held. A relaxation stops, often at its first step in the second functional, once it is predicted to gain under 4 meV more in the first or 8 meV in the second, and that gain is counted. One that runs out of steps may have up to 50 meV left. The size correction (after Kumagai and Oba) uses a static permittivity of 19 to 23 by axis."], "caution": "Some of these results are doubtful; see the notes after them.", "values": {"host_band_gap_eV": 0.98, "stable_charges": [2, 1, 0], "further_charges_may_be_stable": true, "transition_levels": [{"charges": "+2/+1", "above_valence_band_eV": 0.75, "below_conduction_band_eV": 0.23}, {"charges": "+1/0", "above_valence_band_eV": null, "below_conduction_band_eV": null}], "formation_energy_with_fermi_level_at_valence_band_top_eV": {"+2": 0.63, "+1": 1.38, "0": 2.35}, "formation_energy_with_fermi_level_in_mid_gap_eV": 1.61, "growth_for_these_energies": {"favours_the_defect": "most", "chemical_potentials_from_elements_at_0_K_eV": {"Cd": 0.0}, "in_equilibrium_with": ["elemental Cd"]}, "opposite_growth": {"chemical_potentials_from_elements_at_0_K_eV": {"Cd": -0.52}, "in_equilibrium_with": ["solid BaAs₂ from the Materials Project"], "adds_to_formation_energy_eV": 0.52}, "unpaired_electrons": {"+2": 0, "+1": 1, "0": 0}}, "structure": {"cell": {"a": 4.521, "c": 7.688}, "sites": [["Ba", "1a", 0, 0, 0], ["Cd", "2d", "1/3", "2/3", 0.3708], ["As", "2d", "1/3", "2/3", 0.7367]], "relaxed_in": "r²SCAN+rVV10", "starting_structure": "a calculated one from the Materials Project"}, "ground_state": {"method": "r²SCAN+rVV10", "program": "our DFT code", "energy_above_hull_meV_per_atom": 0, "magnetic_order": "none"}, "notes_on_the_results": {"notes": ["Aligned by the mean electrostatic potential, HSE06's valence-band top lies 0.16 eV below r²SCAN+rVV10's, and its conduction-band bottom 0.15 eV above r²SCAN+rVV10's, whose gap is 0.68 eV with the supercell's settings. Unless it is said below, a deep level stays put while those edges move, so its depth changes by that edge's shift.", "At a charge of +1 and 0 the electron has a wide orbital made of the band's own states, so that electron's energy is counted from the conduction-band bottom, and moves with it from r²SCAN to HSE06. It isn't clear whether one of its orbitals shifts with a band edge from r²SCAN to HSE06, which leaves its donor level and its acceptor level unsettled.", "At a charge of +2, it has 6 Cd at 2.98 Å, 6 As at 3.10 to 3.14 Å and 2 Ba at 3.89 Å. At a charge of +1, with one unpaired electron and 34% of the atoms' spin on one Cd, it has 6 Cd at 2.96 Å, 6 As at 3.16 to 3.20 Å and 2 Ba at 3.83 to 3.86 Å. At a charge of 0, it has 6 Cd at 2.92 to 2.97 Å, 6 As at 3.17 to 3.26 Å and 2 Ba at 3.76 to 3.86 Å.", "The following capture's numbers are only for information, and aren't settled, since a carrier has a wide orbital, which so small a cell confines. At a charge of +1 the defect can capture a hole from the valence-band top, which frees 0.75 eV. The atoms then move, by 1.8 amu^½ Å in mass-weighted distance, and give 0.14 eV to phonons, so the emission peaks at 0.61 eV. Of that relaxation, 0.06 eV is the correction for the cell's size, mostly for the ions' polarisation beyond it. The motion and its forces are only those within the cell. By the forces that set off that motion, the phonons' mean energy is 18 meV, and so the Huang–Rhys factor is 8.0. That makes the band 0.12 eV wide at half its height in the cold, and 0.20 eV at 300 K. The two states' parabolas cross 0.66 eV up, which is the classical barrier to capture without light. Any error in HSE06's gap passes into these energies.", "These numbers aren't settled, and are only for information. Counted from the valence-band top, the runs put the level (+1/0) at 0.98 eV.", "The charge +1 is stable by only 0.11 eV, which is within this method's error, so it may not be stable at all. Each charge's spin was chosen at a k-point that splits degenerate levels, and in PBEsol unless another came close there, so a higher one may be the true one. Only its likeliest places were calculated, so a lower one may have been missed. Only the nearest neighbours are listed, so longer bonds may be left out.", "The remaining notes are on the crystal's structure and ground state.", "Learned potentials relaxed some other structures of this formula and put them higher, and DFT didn't calculate them, so one may still be lower.", "At its size, the gap in r²SCAN+rVV10 is typically 20 to 40% too narrow, by our tests, and can be under half the real one."], "on_the_method": {"known_error": "This sort of defect wasn't checked systematically, but donors' levels deeper than 0.1 eV were 0.4 eV from measured ones on average, and anion vacancies' 0.6 eV; formation energies were 0.5 eV off for Schottky and Frenkel pairs, nearly all in halides, and a like calculation of neutral oxygen vacancies was 0.8 eV off."}}, "run_times": {"this_property": ["Our DFT code, r²SCAN single point, 2 runs (5 atoms): 4 s (75 k-points) and 6 s (320 k-points) on 4 vCPUs (AMD EPYC).", "Our DFT code, r²SCAN single point with band energies, 5 runs (5 atoms, 196 k-points): from 5 s (bands at 6 k-points) to 11 s (bands at 118 k-points) on 4 vCPUs (AMD EPYC), summing to 35 s.", "Our DFT code, HSE06 single point with band energies (5 atoms, 144 k-points, bands at 1 k-point): 22 s on 16 vCPUs (AMD EPYC).", "Our DFT code, r²SCAN single point with band energies (5 atoms, 196 k-points, bands at 4 k-points): 13 s on 4 vCPUs (Intel Xeon).", "Our DFT code, r²SCAN DFPT Γ-point phonons, permittivity and Born charges with their ground state (5 atoms, 320 k-points, 845-point k-mesh for the density and further k-points of its own for the field's response): 42 s on 16 vCPUs (AMD EPYC).", "pydefect, finite-size charge corrections, 11 runs: 2 to 3 s each on 4 vCPUs (AMD EPYC), summing to 27 s.", "Its runs, timed or not, include those on the perfect crystal, and any on an element, but not those behind its hull of competing phases."]}}